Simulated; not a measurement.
{"formula": "RuIr5", "space_group": "P4/mmm", "property": "relaxed structure and formation energy", "method": {"name": "r²SCAN", "program": "dft", "known_error": "On alloys and other crystals with few anions or none in our tests, it missed measured formation enthalpies by 0.05 eV per atom and volumes by 1.5% on average. Its competing phases and elements may have used any of our builds. Put on one zero, their energies agreed within 0.13 meV per atom in nine of ten, but about one magnetic run in fifty ended in another state."}, "notes": ["A learned potential took the relaxation's first steps, and DFT finished it. No distortion of lower symmetry was looked for, except any that an order of spins or orbitals brings, so the crystal may be unstable against one.", "The values with spin–orbit coupling rest on a further run, with no atom moved. All the others leave it out.", "The hull is built from a list of measured and predicted phases of these elements, in the same method. Most of those were relaxed by a learned potential and then loosely by DFT, which in a few left the potential's cell as it was.", "In our tests the cohesive energies of 22 transition metals missed by 0.4 eV per atom on average, and a compound carries its elements' errors in proportion.", "The states at the Fermi level are averaged over about 0.1 eV.", "A label such as Ir1 counts that element's sites, in the structure's order.", "The formation energy is relative to hcp Ru and fcc Ir."], "structure": {"cell": {"a": 2.709, "c": 11.511}, "sites": [["Ru", "1a", 0, 0, 0], ["Ir", "1d", 0.5, 0.5, 0.5], ["Ir", "2g", 0, 0, 0.3332], ["Ir", "2h", 0.5, 0.5, 0.164]], "relaxed_in": "r²SCAN", "before_relaxation": {"source": "a calculated one from the Alexandria database", "space_group": "P4/mmm", "cell": {"a": 2.731, "c": 11.593}, "sites": [["Ru", "1a", 0, 0, 0], ["Ir", "1d", 0.5, 0.5, 0.5], ["Ir", "2g", 0, 0, 0.3334], ["Ir", "2h", 0.5, 0.5, 0.164]]}}, "values": {"formation_energy_eV_per_atom": -0.024, "energy_above_hull_meV_per_atom": 14, "cohesive_energy_eV_per_atom": 7.01, "band_gap_eV": 0.0, "states_at_fermi_level_per_eV_per_atom": 0.87, "unenhanced_sommerfeld_coefficient_mJ_per_K2_per_mol_of_atoms": 2.04, "density_g_per_cm3": 20.88, "volume_Å3_per_atom": 14.08, "magnetic_order": "none", "formation_energy_with_spin_orbit_eV_per_atom": -0.027, "band_gap_with_spin_orbit_eV": 0.0, "states_at_fermi_level_with_spin_orbit_per_eV_per_atom": 0.88, "dimensions_of_bonding": 3, "is_polar": false, "nearest_neighbours_Å": {"Ru–Ir": 2.69, "Ir–Ir": 2.71}, "neighbours": {"Ru": "8 Ir at 2.69 Å and 4 Ru at 2.71 Å [cuboctahedron]", "Ir1": "12 Ir at 2.71 Å [cuboctahedron]", "Ir2": "12 Ir (8 at 2.71 and 4 at 2.73 Å) [cuboctahedron]", "Ir3": "4 Ru at 2.69 Å and 8 Ir (4 at 2.71 and 4 at 2.73 Å) [cuboctahedron]"}, "lowest_mixture_of_other_formulas": [{"formula": "RuIr8", "space_group": "I4/mmm", "share_of_atoms": 0.857, "formation_energy_eV_per_atom": -0.03, "structure_is_from": "Alexandria"}, {"formula": "RuIr", "space_group": "Pmma", "share_of_atoms": 0.143, "formation_energy_eV_per_atom": -0.052, "structure_is_from": "our own calculations"}], "energy_above_that_mixture_meV_per_atom": 10}, "notes_on_the_results": {"notes": ["The crystal lies 14 meV per atom above another structure of this formula, one from Alexandria in space group Cmmm. That structure has a formation energy of −0.038 eV per atom and 14.1 Å³ per atom, and is listed with 6 atoms in its primitive cell. On its own mesh of k-points, that structure's gap is zero in r²SCAN.", "No lower state came from starting with parallel or opposed spins."]}, "run_times": {"relaxation_and_ground_state": ["The learned potential PET-MAD, first guess at the structure, which DFT may not use (6 atoms): 12 s on 4 vCPUs (Intel Xeon).", "r²SCAN single point, 19 runs: from 7 s (6 atoms, 507 k-points, light settings) to 26 s (12 atoms, 196 k-points, spin-polarised, light settings) on 4 vCPUs (AMD EPYC), summing to 4.4 min.", "r²SCAN relaxation (6 atoms, 484 k-points, 5 steps): 14 s on 4 vCPUs (AMD EPYC).", "r²SCAN relaxation (6 atoms, 972 k-points, 4 steps): 10 s on 16 vCPUs (AMD EPYC).", "r²SCAN single point with band energies (6 atoms, 512 k-points, bands at 241 k-points): 19 s on 4 vCPUs (AMD EPYC).", "r²SCAN single point with density of states (6 atoms, 363 k-points, 2,904-point k-mesh for the density of states): 12 s on 4 vCPUs (AMD EPYC).", "r²SCAN+SOC single point with density of states (6 atoms, 363 k-points, 2,904-point k-mesh for the density of states): 22 s on 16 vCPUs (AMD EPYC).", "Together these used 30 vCPU-minutes."]}}